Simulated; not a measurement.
{"material": "amorphous SiO₂/largely crystalline HfO₂ with an oxide layer of 75% C and 25% Al", "family": "dipole layers between amorphous silica and largely crystalline hafnia", "design": {"dopant": "C", "codopant": "Al", "share": 25}, "added_cations_1e14_per_cm2": {"Al": 1.81, "C": 5.44}, "method": "Learned potentials made this structure. NEP89 quenched the two films, and PET-MAD relaxed them, and then, with every mass set to 25 u, melted the middle of the stack at 5000 K, held it at 3200 K for 4.5 ps, cooled it to 1400 K in 9 ps and then to 100 K, and relaxed it. r²SCAN at 500 eV (PAW, Γ point, dipole correction) then relaxed it for up to 12 steps, towards 0.12 eV/Å. Atoms tagged 0 stayed where the potentials put them, and those tagged 2 moved as one body. The undoped stacks' and crystalline oxides' values were calculated beforehand in the DFT code, with the same PAW files. A threshold shift is the vacuum step of a blank, which is the same stack with a layer of HfO₂, less this stack's. In trials with C alone, no chain of bonds joined the silica to the hafnia in 12 of 16 cells. The shift of such a cell is that of two separate faces with the oxide between them, and not of a bonded gate stack. About half of the carbon was free CO₂.", "check_against_measurements": "This method missed its check: for six elements, differences between mean shifts were 0.32 V off, where 0.25 was allowed and predicting no change gives 0.44. That supports a large change's direction, and not its size. The other quantities are unchecked. Measured with Al alone, in other stacks: +40 mV for each 10¹⁴/cm² (Suarez-Segovia et al., IEEE Electron Device Letters), and +0.12 V for 0.56 nm of its oxide (Zheng et al., IEEE Transactions on Electron Devices, 2022). No measured shift was compared for C.", "limits": "There is no silicon channel, gate metal or fixed charge, and the layer was put at the interface by hand. The potentials have no explicit long-range electrostatics. PET-MAD's energies favour large dipoles more than r²SCAN's do, so it probably exaggerates differences between layers. The slab's free faces can set its gap. The melt's height is fixed by an assumed volume for each oxide, which the added thickness mostly repeats.", "note": "This is one small glass. Its step scatters from glass to glass by 0.6 to 1.2 V, depending on the layer, so only the mean of many is a prediction. A state's shares are as the DFT code divides it among the atoms, and another division would give other shares.", "zero_of_the_shifts": "The blank only adds HfO₂ to HfO₂, which should shift nothing, yet its vacuum step lies 0.26 ± 0.05 V from that of the stack with no layer, for an unknown cause. So the zero of these shifts is unsure by about that much, and those from the blank were mostly more negative than the measured ones.", "threshold_shift_of_all_cells_V": {"mean": -0.354, "standard_error": 0.119, "cells": 121, "mean_from_the_stack_with_no_layer": -0.088}, "r2SCAN": {"vacuum_step_hafnia_less_silica_eV": -1.927, "slab_gap_eV": 3.726, "highest_filled_state_shares": {"O": 0.96, "Si": 0.0, "Hf": 0.01, "C": 0.01, "Al": 0.01}, "lowest_empty_state_shares": {"O": 0.39, "Si": 0.0, "Hf": 0.61, "C": 0.0, "Al": 0.0}, "threshold_shift_V": 1.043, "largest_force_left_eV_per_angstrom": 0.394, "dopants": {"Al": {"effective_coordination_number": 3.57, "oxygen_bond_angstrom": 1.75, "share_of_its_oxygens_on_Si": 0.25, "share_of_its_oxygens_on_Hf": 0.5}, "C": {"effective_coordination_number": 2.16, "oxygen_bond_angstrom": 1.182, "share_of_its_oxygens_on_Si": 0.0, "share_of_its_oxygens_on_Hf": 0.15}}, "Si_O_Si_bridges": 47, "oxygens_on_one_Si": 2, "O_O_bonds": 0}, "structure_from_the_learned_potentials": {"cell_angstrom": [10.5, 10.5, 30.0], "elements": "O Si O O O O Si O O O Si O O Si O O Si Si Si O O Si O O O Si Si O Si O O O Si O O Si Si O O Si O Si O Si O O O O Si Si O O Si O O Si O O Si O O O O O O O Si O O O Si O O O Hf O O O O O Hf O O Hf O O Hf O O O Hf O O O Hf O O O Hf O Hf O O O O O O O O O O O Hf O O Hf Hf Hf O O Hf O O Hf Hf Hf Hf Hf Hf Hf O O O Hf Hf Hf O O O O O O Hf O O O C O O O C O O O C C Al O O O O C O Al O C O", "tags": "01001000101100110111010010110011010010011000100000010010000101110110111111221222111211221221211221211122211212222211212222212122211111112111121211111111111111111111111", "positions_angstrom": [[7.891, 5.193, 6.438], [9.3, 1.905, 10.496], [6.822, 0.282, 8.168], [1.609, 0.13, 8.118], [1.88, 1.527, 10.389], [0.536, 1.276, 5.997], [8.693, 3.921, 7.102], [8.406, 7.182, 8.139], [3.53, 8.978, 12.039], [0.491, 7.145, 8.032], [8.884, 4.739, 10.185], [7.789, 1.824, 9.972], [2.058, 3.404, 5.488], [9.74, 7.282, 9.078], [9.772, 6.107, 10.214], [7.078, 8.919, 10.019], [4.563, 2.6, 8.377], [2.165, 8.371, 11.37], [3.532, 4.86, 11.864], [7.384, 5.088, 10.605], [5.439, 8.671, 7.871], [9.904, 9.553, 11.188], [3.94, 5.146, 5.349], [1.858, 6.798, 5.759], [3.023, 5.389, 10.373], [4.308, 0.776, 6.048], [6.084, 5.949, 11.0], [1.013, 9.528, 11.373], [6.03, 9.64, 9.022], [7.02, 7.79, 5.965], [6.072, 9.731, 12.286], [4.016, 1.028, 12.005], [7.302, 1.797, 8.434], [9.776, 8.755, 9.759], [4.41, 7.724, 5.604], [0.564, 7.515, 6.435], [7.148, 8.68, 11.628], [9.622, 7.086, 5.807], [4.414, 2.258, 5.299], [3.212, 2.101, 11.104], [9.569, 0.648, 11.457], [1.221, 1.483, 8.921], [6.127, 2.892, 8.474], [3.434, 6.524, 6.085], [5.155, 4.909, 11.802], [3.928, 3.719, 7.422], [5.436, 10.142, 5.691], [4.317, 1.161, 7.64], [8.194, 6.815, 6.559], [3.628, 3.622, 5.833], [8.135, 2.38, 7.15], [1.472, 7.29, 12.312], [0.884, 2.815, 6.417], [3.536, 6.479, 7.695], [10.136, 1.567, 9.156], [1.424, 10.497, 6.496], [8.848, 4.271, 8.663], [2.868, 0.084, 5.76], [5.616, 8.594, 6.254], [9.52, 3.457, 11.026], [0.703, 9.109, 6.178], [6.633, 7.172, 11.931], [2.901, 3.364, 12.041], [4.838, 10.158, 9.99], [10.112, 3.799, 6.329], [4.077, 2.649, 9.878], [3.589, 6.572, 9.358], [1.507, 2.741, 7.934], [5.192, 6.594, 9.779], [8.701, 8.862, 12.088], [4.628, 10.081, 11.61], [2.695, 7.852, 9.892], [3.342, 8.615, 20.457], [7.541, 6.535, 18.681], [10.102, 0.643, 23.171], [8.354, 10.027, 22.884], [10.109, 1.317, 20.87], [6.602, 9.705, 24.696], [8.353, 7.304, 22.692], [8.35, 2.054, 22.685], [6.608, 4.659, 19.308], [4.852, 0.581, 19.159], [9.981, 3.995, 16.471], [4.851, 8.558, 24.273], [10.095, 6.529, 20.908], [4.806, 3.609, 19.126], [1.351, 8.559, 24.277], [1.351, 4.781, 22.887], [6.657, 0.832, 21.024], [4.851, 10.028, 22.882], [8.351, 3.305, 24.271], [6.625, 6.005, 21.051], [8.352, 4.779, 22.885], [1.394, 3.791, 19.185], [8.233, 7.298, 20.456], [3.103, 2.012, 24.64], [3.106, 7.264, 24.649], [3.163, 3.398, 20.884], [6.602, 5.892, 23.176], [3.026, 0.884, 21.017], [6.755, 10.085, 19.278], [1.437, 0.986, 18.884], [4.849, 4.78, 22.885], [6.598, 7.264, 24.644], [6.601, 2.013, 24.639], [3.094, 6.061, 20.987], [4.573, 2.041, 14.986], [4.848, 7.305, 22.689], [1.84, 6.601, 18.697], [4.849, 2.054, 22.685], [10.098, 2.011, 24.644], [1.351, 10.029, 22.884], [3.101, 0.643, 23.17], [1.348, 7.307, 22.694], [2.862, 9.12, 17.552], [8.224, 2.214, 20.508], [8.353, 8.557, 24.275], [3.096, 4.771, 19.209], [3.1, 9.705, 24.697], [1.348, 2.056, 22.687], [4.85, 3.305, 24.27], [10.103, 9.704, 24.7], [10.099, 7.262, 24.653], [1.445, 7.358, 20.531], [10.101, 5.895, 23.178], [1.49, 2.283, 20.488], [1.35, 3.307, 24.273], [6.603, 0.642, 23.169], [3.1, 5.895, 23.177], [2.994, 10.166, 19.209], [8.715, 9.058, 19.689], [8.385, 3.774, 19.313], [6.446, 8.578, 20.626], [1.43, 7.893, 17.113], [4.86, 7.386, 20.669], [4.82, 2.186, 20.572], [6.601, 4.453, 24.698], [4.97, 6.361, 18.983], [6.059, 4.601, 17.202], [6.508, 3.314, 20.897], [6.201, 8.9, 17.842], [10.101, 4.452, 24.701], [10.128, 10.319, 18.912], [3.099, 4.453, 24.7], [0.966, 9.154, 19.9], [5.248, 6.466, 16.376], [9.998, 5.084, 16.841], [8.283, 0.928, 18.875], [0.459, 5.046, 13.769], [3.173, 5.548, 13.259], [5.487, 2.257, 14.306], [6.4, 2.47, 13.624], [10.476, 9.241, 17.323], [8.67, 0.957, 15.471], [9.432, 0.298, 14.896], [5.001, 5.262, 16.861], [6.111, 7.201, 17.766], [7.872, 5.723, 14.429], [7.343, 7.95, 14.799], [3.805, 4.895, 17.077], [10.208, 10.152, 14.329], [0.413, 3.874, 13.727], [10.019, 6.201, 17.172], [1.883, 6.524, 13.773], [0.332, 2.735, 13.701], [7.594, 6.836, 14.598], [1.637, 7.166, 15.329]]}, "structure_after_r2SCAN": {"cell_angstrom": [10.5, 10.5, 30.0], "elements": "O Si O O O O Si O O O Si O O Si O O Si Si Si O O Si O O O Si Si O Si O O O Si O O Si Si O O Si O Si O Si O O O O Si Si O O Si O O Si O O Si O O O O O O O Si O O O Si O O O Hf O O O O O Hf O O Hf O O Hf O O O Hf O O O Hf O O O Hf O Hf O O O O O O O O O O O Hf O O Hf Hf Hf O O Hf O O Hf Hf Hf Hf Hf Hf Hf O O O Hf Hf Hf O O O O O O Hf O O O C O O O C O O O C C Al O O O O C O Al O C O", "tags": "01001000101100110111010010110011010010011000100000010010000101110110111111221222111211221221211221211122211212222211212222212122211111112111121211111111111111111111111", "positions_angstrom": [[7.891, 5.193, 6.438], [9.296, 1.903, 10.496], [6.822, 0.282, 8.168], [1.609, 0.13, 8.118], [1.884, 1.532, 10.386], [0.536, 1.276, 5.997], [8.693, 3.921, 7.102], [8.406, 7.182, 8.139], [3.509, 8.939, 12.017], [0.491, 7.145, 8.032], [8.883, 4.735, 10.184], [7.787, 1.831, 9.97], [2.058, 3.404, 5.488], [9.74, 7.282, 9.078], [9.755, 6.11, 10.213], [7.084, 8.925, 10.021], [4.563, 2.6, 8.377], [2.15, 8.375, 11.298], [3.513, 4.862, 11.839], [7.376, 5.056, 10.617], [5.439, 8.671, 7.871], [9.912, 9.556, 11.182], [3.94, 5.146, 5.349], [1.858, 6.798, 5.759], [3.028, 5.38, 10.339], [4.308, 0.776, 6.048], [6.09, 5.941, 11.004], [1.026, 9.562, 11.343], [6.03, 9.64, 9.022], [7.02, 7.79, 5.965], [6.057, 9.707, 12.291], [4.009, 1.002, 12.003], [7.302, 1.797, 8.434], [9.774, 8.75, 9.762], [4.41, 7.724, 5.604], [0.564, 7.515, 6.435], [7.15, 8.678, 11.626], [9.622, 7.086, 5.807], [4.414, 2.258, 5.299], [3.219, 2.085, 11.103], [9.562, 0.642, 11.457], [1.221, 1.483, 8.921], [6.127, 2.892, 8.474], [3.434, 6.524, 6.085], [5.139, 4.93, 11.827], [3.928, 3.719, 7.422], [5.436, 10.142, 5.691], [4.317, 1.161, 7.64], [8.194, 6.815, 6.559], [3.628, 3.622, 5.833], [8.135, 2.38, 7.15], [1.366, 7.253, 12.113], [0.884, 2.815, 6.417], [3.536, 6.479, 7.695], [10.135, 1.558, 9.158], [1.424, 10.497, 6.496], [8.848, 4.271, 8.663], [2.868, 0.084, 5.76], [5.616, 8.594, 6.254], [9.54, 3.456, 11.01], [0.703, 9.109, 6.178], [6.651, 7.165, 11.929], [2.91, 3.358, 12.024], [4.834, 10.136, 9.995], [10.112, 3.799, 6.329], [4.094, 2.634, 9.885], [3.601, 6.57, 9.342], [1.507, 2.741, 7.934], [5.2, 6.588, 9.786], [8.704, 8.867, 12.096], [4.61, 10.051, 11.612], [2.721, 7.866, 9.838], [2.666, 8.43, 20.036], [6.872, 6.359, 18.268], [9.42, 0.478, 22.754], [7.672, 9.862, 22.467], [9.425, 1.137, 20.46], [5.92, 9.54, 24.279], [7.671, 7.138, 22.275], [7.668, 1.888, 22.267], [5.93, 4.483, 18.885], [4.165, 0.392, 18.757], [9.554, 3.594, 16.17], [4.169, 8.392, 23.856], [9.414, 6.364, 20.5], [4.14, 3.423, 18.708], [0.668, 8.394, 23.86], [0.668, 4.615, 22.469], [5.978, 0.66, 20.602], [4.169, 9.863, 22.464], [7.669, 3.139, 23.853], [5.94, 5.829, 20.631], [7.67, 4.613, 22.467], [0.715, 3.609, 18.76], [7.549, 7.128, 20.037], [2.42, 1.847, 24.223], [2.424, 7.098, 24.232], [2.483, 3.218, 20.458], [5.919, 5.727, 22.758], [2.336, 0.712, 20.599], [6.069, 9.9, 18.858], [0.75, 0.797, 18.464], [4.167, 4.615, 22.468], [5.916, 7.099, 24.227], [5.918, 1.847, 24.221], [2.429, 5.882, 20.582], [5.727, 2.236, 14.501], [4.165, 7.139, 22.272], [1.18, 6.402, 18.327], [4.167, 1.888, 22.267], [9.416, 1.846, 24.226], [0.669, 9.864, 22.466], [2.419, 0.478, 22.752], [0.666, 7.141, 22.277], [2.194, 8.93, 17.16], [7.54, 2.029, 20.08], [7.671, 8.391, 23.858], [2.418, 4.584, 18.799], [2.418, 9.54, 24.28], [0.666, 1.891, 22.27], [4.168, 3.139, 23.853], [9.421, 9.538, 24.283], [9.416, 7.096, 24.235], [0.772, 7.189, 20.139], [9.419, 5.729, 22.761], [0.803, 2.097, 20.064], [0.667, 3.142, 23.855], [5.921, 0.476, 22.752], [2.418, 5.73, 22.76], [2.313, 9.983, 18.802], [8.032, 8.887, 19.287], [7.703, 3.59, 18.883], [5.763, 8.404, 20.22], [0.767, 7.696, 16.775], [4.186, 7.202, 20.247], [4.144, 2.008, 20.153], [5.918, 4.288, 24.281], [4.308, 6.183, 18.564], [5.371, 4.471, 16.775], [5.83, 3.141, 20.476], [5.52, 8.708, 17.439], [9.418, 4.287, 24.283], [9.437, 10.135, 18.482], [2.417, 4.288, 24.283], [0.281, 8.965, 19.481], [4.484, 6.305, 15.971], [9.499, 4.688, 16.533], [7.596, 0.746, 18.448], [0.356, 4.827, 13.35], [3.07, 5.576, 13.194], [6.631, 2.361, 13.787], [7.54, 2.486, 13.073], [9.773, 9.011, 16.933], [8.838, 0.689, 15.207], [9.7, 0.07, 14.733], [4.284, 5.096, 16.442], [5.456, 7.011, 17.309], [7.759, 5.32, 14.215], [7.092, 7.347, 15.113], [3.102, 4.682, 16.666], [10.571, 9.967, 14.255], [0.398, 3.656, 13.443], [9.431, 5.814, 16.838], [1.629, 6.395, 13.55], [0.412, 2.519, 13.559], [7.415, 6.336, 14.647], [1.054, 6.928, 15.047]]}, "run_times": ["melt and quench of 2 cells with the learned potential PET-MAD, 64 runs (167 atoms): 2,160 to 5,905 s each on 4 vCPUs (AMD EPYC, Intel Xeon).", "r²SCAN relaxation, 125 runs (167 atoms): 148 to 845 s each on 16 vCPUs (AMD EPYC, Intel Xeon).", "HSE06 single point, 4 runs (167 atoms): 375 to 515 s each on 16 vCPUs (AMD EPYC)."]}